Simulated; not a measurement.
{"formula": "Sr2ZnGe3", "space_group": "Fmmm", "property": "plasma frequency and Fermi velocity", "method": {"name": "r²SCAN", "program": "The DFT code and BoltzTraP2 26.3.1", "known_error": "In our tests on 28 metals, its plasma frequencies missed the measured ones by 13% in the median and were mostly too high, most of all in the magnets Fe and FeSn, at 1.7 and 2.6 times the measured."}, "notes": ["BoltzTraP2 interpolated the bands from 320 irreducible k-points. The sums over the Fermi surface are at 300 K, without spin–orbit coupling. The plasma frequency is Drude's, unscreened. All electrons are taken to have one mean free path λ, which isn't calculated. Correlations that make electrons heavier are left out."], "values": {"plasma_frequency_eV": 3.62, "rms_fermi_velocity_1e5_m_per_s": 5.78, "resistivity_times_mean_free_path_1e-16_ohm_m2": 23.7, "lowest_plasma_frequency_eV": 1.81, "highest_plasma_frequency_eV": 4.57, "resistivity_times_mean_free_path_along_best_axis_1e-16_ohm_m2": 15.8, "resistivity_times_mean_free_path_along_worst_axis_1e-16_ohm_m2": 67.7}, "structure": {"cell": {"a": 8.557, "b": 9.345, "c": 14.733}, "sites": [["Sr", "8f", 0.25, 0.25, 0.25], ["Sr", "8h", 0, 0.2401, 0], ["Zn", "8i", 0, 0, 0.3337], ["Ge", "8i", 0, 0, 0.1687], ["Ge", "16n", 0.243, 0, 0.4154]], "relaxed_in": "r²SCAN", "starting_structure": "a calculated one from the Alexandria database"}, "ground_state": {"method": "r²SCAN", "program": "dft", "energy_above_hull_meV_per_atom": 26, "magnetic_order": "none"}, "notes_on_the_results": {"notes": ["The plasma frequency is 4.57 eV along a, 3.89 along c and 1.81 along b, with a root mean square of 3.62. On their own k-mesh, these sums have 0.37 states per eV and atom at the Fermi level.", "The resistivity times λ is 15.8 × 10⁻¹⁶ Ω m² along a, 20.7 along c and 67.7 along b, with a harmonic mean of 23.7."]}, "run_times": {"this_property": ["r²SCAN single point with band energies, 5 runs (12 atoms, 144 k-points): from 10 s (bands at 54 k-points) to 39 s (bands at 320 k-points) on 16 vCPUs, summing to 93 s.", "BoltzTraP2, band interpolation and Boltzmann transport, 3 runs (12 atoms, 6 bands): from 6 s (129 irreducible k-points) to 8 s (320 irreducible k-points) on 4 vCPUs (AMD EPYC), summing to 21 s.", "Together these used 26 vCPU-minutes."]}}